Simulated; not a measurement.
{"formula": "Mg5Pd3", "space_group": "I4/mcm", "property": "relaxed structure and formation energy", "method": {"name": "r²SCAN", "program": "dft", "known_error": "On alloys and other crystals with few anions or none in our tests, it missed measured formation enthalpies by 0.05 eV per atom and volumes by 1.5% on average. Its competing phases and elements may have used any of our builds. Put on one zero, their energies agreed within 0.13 meV per atom in nine of ten, but about one magnetic run in fifty ended in another state."}, "notes": ["A learned potential took the relaxation's first steps, and DFT finished it. No distortion of lower symmetry was looked for, except any that an order of spins or orbitals brings, so the crystal may be unstable against one.", "The hull is built from a list of measured and predicted phases of these elements, in the same method. Most of those were relaxed by a learned potential and then loosely by DFT, which in a few left the potential's cell as it was.", "In our tests the cohesive energies of 22 transition metals missed by 0.4 eV per atom on average, and a compound carries its elements' errors in proportion.", "The states at the Fermi level are averaged over about 0.1 eV.", "A label such as Mg1 counts that element's sites, in the structure's order.", "The formation energy is relative to hcp Mg and fcc Pd (ferromagnetic in r²SCAN, unlike the real metal; the moments lower that metal by about 10 meV per Pd atom).", "Our list of phases has no other structure of this formula, so none was compared."], "structure": {"cell": {"a": 10.264, "c": 5.349}, "sites": [["Mg", "4b", 0, 0.5, 0.25], ["Mg", "16k", 0.0771, 0.2172, 0], ["Pd", "4a", 0, 0, 0.25], ["Pd", "8h", 0.1647, 0.6647, 0]], "relaxed_in": "r²SCAN", "before_relaxation": {"source": "a calculated one from the Alexandria database", "space_group": "I4/mcm", "cell": {"a": 10.318, "c": 5.421}, "sites": [["Mg", "4b", 0, 0.5, 0.25], ["Mg", "16k", 0.0771, 0.2172, 0], ["Pd", "4a", 0, 0, 0.25], ["Pd", "8h", 0.1645, 0.6645, 0]]}}, "values": {"formation_energy_eV_per_atom": -0.532, "energy_above_hull_meV_per_atom": 43, "cohesive_energy_eV_per_atom": 3.14, "band_gap_eV": 0.0, "states_at_fermi_level_per_eV_per_atom": 0.37, "unenhanced_sommerfeld_coefficient_mJ_per_K2_per_mol_of_atoms": 0.88, "density_g_per_cm3": 5.2, "volume_Å3_per_atom": 17.61, "magnetic_order": "none", "dimensions_of_bonding": 3, "is_polar": false, "nearest_neighbours_Å": {"Mg–Mg": 2.67, "Pd–Pd": 2.67, "Mg–Pd": 2.7}, "neighbours": {"Mg1": "10 Mg (2 at 2.67 and 8 at 3.29 Å) and 4 Pd at 2.74 Å", "Mg2": "6 Pd at 2.70 to 3.07 Å and 9 Mg at 2.99 to 3.36 Å", "Pd1": "2 Pd at 2.67 Å and 8 Mg at 2.72 Å", "Pd2": "10 Mg at 2.70 to 3.07 Å"}, "lowest_mixture_of_other_formulas": [{"formula": "Mg2Pd", "space_group": "Fd-3m", "share_of_atoms": 0.75, "formation_energy_eV_per_atom": -0.528, "structure_is_from": "the Materials Project"}, {"formula": "MgPd", "space_group": "Pm-3m", "share_of_atoms": 0.25, "formation_energy_eV_per_atom": -0.717, "structure_is_from": "the Materials Project"}], "energy_above_that_mixture_meV_per_atom": 43}, "notes_on_the_results": {"notes": ["The relaxed crystal is itself among the listed phases, one from Alexandria.", "No lower state came from starting with parallel spins."]}, "run_times": {"relaxation_and_ground_state": ["The learned potential PET-MAD, first guess at the structure, which DFT may not use (16 atoms): 14 s on 4 vCPUs (AMD EPYC).", "r²SCAN single point, 5 runs (16 atoms): from 14 s to 51 s (both of those: 160 k-points, spin-polarised, light settings) on 4 vCPUs, summing to 2.3 min.", "r²SCAN relaxation (16 atoms, 160 k-points, 5 steps): 44 s on 4 vCPUs (Intel Xeon Platinum 8375C).", "r²SCAN single point with band energies (16 atoms, 160 k-points, bands at 84 k-points): 47 s on 4 vCPUs (Intel Xeon 6975P-C).", "Together these used 16 vCPU-minutes."]}}